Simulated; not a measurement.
{"formula": "Tl3MnCr2S6", "space_group": "C2/m", "property": "band gap", "method": {"name": "HSE06, without phonons or spin–orbit coupling", "program": "dft", "known_error": "In our tests HSE06 left no gap in two magnets that are measured to have one of about 1 eV or more."}, "notes": ["The calculation keeps the crystal's symmetry, so it could miss a gap that needs orbitals or charges to order, or atoms to pair.", "The remaining notes are on the crystal's structure and ground state.", "Without a U, r²SCAN can turn an insulating sulfide or selenide with moments into a metal, as r²SCAN did GaV₄S₈ in our tests, though most such metals had no gap in HSE06 either.", "r²SCAN can give a metal moments that are too large, or that the real one lacks, and can choose the wrong order."], "values": {"band_gap_eV": 0.0}, "structure": {"cell": {"a": 6.258, "b": 10.879, "c": 7.628, "beta": 105.62}, "sites": [["Tl", "2a", 0, 0, 0], ["Tl", "4g", 0, 0.3345, 0], ["Mn", "2d", 0, 0.5, 0.5], ["Cr", "4h", 0, 0.1668, 0.5], ["S", "4i", 0.2215, 0, 0.6714], ["S", "8j", 0.2274, 0.3305, 0.6766]], "relaxed_in": "r²SCAN", "starting_structure": "a calculated one from the Alexandria database"}, "ground_state": {"method": "r²SCAN", "program": "dft", "energy_above_hull_meV_per_atom": 26, "band_gap_eV": 0.0, "band_gap_with_spin_orbit_eV": 0.0, "magnetic_order": "ferromagnetic"}, "notes_on_the_results": {"notes": ["It isn't counted as a half-metal in HSE06: the minority spin has a gap of 0.74 eV, but the Fermi level lies at or beyond its lower edge."]}, "run_times": {"this_property": ["HSE06 single point with band energies (12 atoms, 80 k-points, bands at 12 k-points, spin-polarised): 82 s on 16 vCPUs (Intel Xeon).", "HSE06 single point with band energies (12 atoms, 80 k-points, bands at 12 k-points, spin-polarised): 65 s on 32 vCPUs (Intel Xeon).", "PBEsol+U single point, 6 runs (12 atoms, 12 k-points, spin-polarised): 7 to 18 s each on 4 vCPUs (Intel Xeon), summing to 74 s.", "PBEsol+U search for the lowest filling of the orbitals (12 atoms, 12 k-points, spin-polarised, light settings): 19 s on 4 vCPUs (Intel Xeon).", "Together these used 63 vCPU-minutes."]}}